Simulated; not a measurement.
{"formula": "LiSrSb", "space_group": "Pnma", "property": "surface energy and band edges", "of": {"face": "(1 0 1)", "termination": "Li, with Sb at 0.27 Å beneath it as cut"}, "method": {"name": "r²SCAN+rVV10 on a slab, with HSE06 for the band edges that are marked so", "program": "dft", "known_error": "In our tests on ten faces, ionisation energies were on average 0.4 eV off in HSE06 and 0.8 in r²SCAN, and up to 1.1 and 1.7 too low (MgO), and seven faces' affinities 0.3 and 0.4 eV off on average, and up to 0.9 and 1.2; the surface energy is untested."}, "notes": ["The slab is bare and stoichiometric. A learned potential (PET-OMat) chose its cut and starting positions, from which r²SCAN+rVV10 relaxed it, with its middle held. A reconstruction may have been missed.", "The remaining notes are on the crystal's structure and ground state.", "Without spin–orbit coupling, a narrow gap in r²SCAN+rVV10 of a compound of Sb, Te, Hg or Tl can be too wide as well as too narrow.", "With spin–orbit coupling a gap in r²SCAN+rVV10 is usually too narrow, so it needn't be nearer the real one than the gap without."], "values": {"surface_energy_J_per_m2": 0.82, "ionisation_energy_eV": 3.75, "electron_affinity_eV": 2.75, "ionisation_energy_hse06_eV": 3.8, "electron_affinity_hse06_eV": 2.62, "gap_at_face_eV": 1.0, "tensile_surface_stress_averaged_over_directions_N_per_m": 0.0, "outer_atoms_move_out_from_slab_middle_A": {"Li": -0.09}}, "structure": {"cell": {"a": 8.026, "b": 4.814, "c": 8.43}, "sites": [["Li", "4c", 0.1588, 0.25, 0.0757], ["Sr", "4c", 0.0033, 0.25, 0.7079], ["Sb", "4c", 0.2767, 0.25, 0.4067]], "relaxed_in": "r²SCAN+rVV10", "starting_structure": "a measured one from the Crystallography Open Database", "slab": {"atoms": 36, "thickness_A": 17.4, "surface_cell": {"a": 4.81, "b": 11.64, "gamma": 90.0}}}, "ground_state": {"method": "r²SCAN+rVV10", "program": "dft", "energy_above_hull_meV_per_atom": 0, "magnetic_order": "none"}, "notes_on_the_results": {"notes": ["The cut breaks 10.7 Li–Sb (2.95 to 3.07 Å) and 10.7 Sr–Sb (3.42 to 3.72 Å) bonds per nm², besides 10.7 Li–Sr (3.29 to 3.34 Å) contacts, for the two new faces together.", "The values leave out spin–orbit coupling, which takes the crystal's gap from 1.00 to 0.84 eV, and can move both band edges.", "Another cut of this face gives 0.78 J/m²."]}, "run_times": {"this_property": ["The learned potential PET-OMat, first guess at the structure, which DFT may not use (12 atoms): 12 s on 4 vCPUs (AMD EPYC).", "The learned potential PET-OMat, screening and relaxations of candidate slabs, 4 runs (at most 128 atoms): from 33 s (1 face) to 3.4 min (13 faces) on 16 vCPUs, summing to 5.5 min.", "r²SCAN+rVV10 relaxation in a fixed cell, 8 runs (cell with vacuum): from 8 s (24 atoms, 8 k-points, 5 steps) to 75 s (36 atoms, 15 k-points, 5 steps) on 16 vCPUs, summing to 4.5 min.", "r²SCAN+rVV10 single point, 8 runs (cell with vacuum): from 6 s (24 atoms, 10 k-points) to 60 s (36 atoms, 24 k-points) on 16 vCPUs, summing to 3.5 min.", "r²SCAN+rVV10 single point, 8 runs: from 12 s (12 atoms, 50 k-points) to 40 s (24 atoms, 8 k-points, cell with vacuum) on 4 vCPUs (Intel Xeon), summing to 3.4 min.", "r²SCAN+rVV10 single point with band energies, 4 runs (36 atoms, cell with vacuum): from 23 s (18 k-points, bands at 18 k-points) to 55 s (10 k-points, bands at 18 k-points) on 16 vCPUs, summing to 2.4 min.", "r²SCAN+rVV10 single point with band energies, 2 runs (12 atoms, bands at 1 k-point): 7 s (45 k-points) and 9 s (54 k-points) on 4 vCPUs (Intel Xeon).", "HSE06 single point with band energies (12 atoms, 54 k-points, bands at 2 k-points): 11 s on 16 vCPUs (AMD EPYC).", "HSE06 single point, 4 runs (24 atoms, cell with vacuum): from 23 s (6 k-points) to 34 s (8 k-points) on 16 vCPUs (AMD EPYC), summing to 1.9 min.", "Together these used 5.0 vCPU-hours.", "These runs were for 4 cuts of its faces together."]}}